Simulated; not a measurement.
{"formula": "Y6SiTe3Se2", "space_group": "C2/m", "property": "band gap", "method": {"name": "HSE06, without phonons or spin–orbit coupling, but for the values that name the coupling", "program": "dft", "known_error": "In our tests HSE06 closed several narrow gaps, of up to 0.3 eV, and an optical one of 0.75 eV. A zero can also be false where the real crystal has a lower symmetry."}, "notes": ["The calculation keeps the crystal's symmetry, so it could miss a gap that needs orbitals or charges to order, or atoms to pair."], "values": {"band_gap_eV": 0.0, "band_gap_with_spin_orbit_eV": 0.0}, "structure": {"cell": {"a": 7.239, "b": 12.525, "c": 7.434, "beta": 108.84}, "sites": [["Y", "4i", 0.2477, 0, 0.7807], ["Y", "8j", 0.2326, 0.1607, 0.2169], ["Si", "2a", 0, 0, 0], ["Te", "2d", 0, 0.5, 0.5], ["Te", "4h", 0, 0.1704, 0.5], ["Se", "4g", 0, 0.334, 0]], "relaxed_in": "r²SCAN+rVV10", "starting_structure": "a calculated one from the Alexandria database"}, "ground_state": {"method": "r²SCAN+rVV10", "program": "dft", "energy_above_hull_meV_per_atom": 0, "band_gap_eV": 0.0, "band_gap_with_spin_orbit_eV": 0.0, "magnetic_order": "none"}, "notes_on_the_results": {"notes": ["When HSE06 is made self-consistent with spin–orbit coupling, there is still no gap."]}, "run_times": {"this_property": ["HSE06 single point with band energies (12 atoms, 60 k-points, bands at 10 k-points): 25 s on 16 vCPUs (AMD EPYC).", "r²SCAN+SOC single point with band energies (12 atoms, 100 k-points, with a search for the band edges over many further k-points): 27 s on 16 vCPUs (AMD EPYC).", "HSE06+SOC single point with band energies (12 atoms, 60 k-points, bands at 2 k-points): 3.6 min on 32 vCPUs (Intel Xeon).", "r²SCAN single point (12 atoms, 30 k-points): 13 s on 4 vCPUs (AMD EPYC).", "r²SCAN single point (12 atoms, 288 k-points): 15 s on 16 vCPUs (AMD EPYC).", "r²SCAN single point with band energies (12 atoms, 160 k-points, bands at 241 k-points): 26 s on 16 vCPUs (AMD EPYC).", "Together these used 2.4 vCPU-hours."]}}